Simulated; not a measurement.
{"formula": "CoNi8Ir2", "space_group": "C2/m", "property": "relaxed structure and formation energy", "method": {"name": "r²SCAN", "program": "dft", "known_error": "On magnetic metals in our tests, it missed measured formation enthalpies by 0.08 eV per atom and volumes by 2% on average. Its competing phases and elements may have used any of our builds. Put on one zero, their energies agreed within 0.13 meV per atom in nine of ten, but about one magnetic run in fifty ended in another state."}, "notes": ["A learned potential took the relaxation's first steps, and DFT finished it. No distortion of lower symmetry was looked for, except any that an order of spins or orbitals brings, so the crystal may be unstable against one.", "The values with spin–orbit coupling rest on a further run, with no atom moved and the spins started along c. All the others leave it out.", "The hull is built from a list of measured and predicted phases of these elements, in the same method. Most of those were relaxed by a learned potential and then loosely by DFT, which in a few left the potential's cell as it was.", "In our tests the cohesive energies of 22 transition metals missed by 0.4 eV per atom on average, and a compound carries its elements' errors in proportion.", "The states at the Fermi level are averaged over about 0.1 eV.", "A label such as Ni1 counts that element's sites, in the structure's order.", "The formation energy is relative to ferromagnetic fcc Co (lower in r²SCAN than its usual form), ferromagnetic fcc Ni and fcc Ir.", "Our list of phases has no other structure of this formula, so none was compared.", "r²SCAN puts the magnetic metals Cr, Fe and Co too low in energy beside many of their compounds, so one that has been made can seem unstable, most of all where that element is among its competing phases. In our tests, the formation energies of CoSb, Co₂P, Zr₂Co, HfCo₂, FeGe, FeSi and Cr₃Si lay about 0.1 to 0.2 eV per atom above measured ones, but those of Pt's alloys with Cr or Fe (CrPt₃, FePt, FePt₃ and Fe₃Pt) lay about as far below.", "r²SCAN can give a metal moments that are too large, or that the real one lacks, and can choose the wrong order."], "values": {"formation_energy_eV_per_atom": 0.014, "energy_above_hull_meV_per_atom": 27, "cohesive_energy_eV_per_atom": 5.1, "band_gap_eV": 0.0, "states_at_fermi_level_per_eV_per_atom": 1.01, "unenhanced_sommerfeld_coefficient_mJ_per_K2_per_mol_of_atoms": 2.38, "density_g_per_cm3": 12.13, "volume_Å3_per_atom": 11.36, "magnetic_order": "ferromagnetic", "kind_of_order_is_decided_in_this_method": true, "net_moment_μB_per_formula_unit": 9.1, "formation_energy_with_spin_orbit_eV_per_atom": 0.01, "band_gap_with_spin_orbit_eV": 0.0, "states_at_fermi_level_with_spin_orbit_per_eV_per_atom": 1.04, "dimensions_of_bonding": 3, "is_polar": false, "nearest_neighbours_Å": {"Ni–Ni": 2.45, "Co–Ni": 2.46, "Ni–Ir": 2.49}, "neighbours": {"Co": "12 Ni (4 at 2.46, 4 at 2.48 and 4 at 2.52 Å) [cuboctahedron]", "Ni1": "8 Ni at 2.45 to 2.60 Å, 1 Co at 2.48 Å and 3 Ir (2 at 2.54 and 1 at 2.61 Å) [cuboctahedron]", "Ni2": "1 Co at 2.48 Å, 3 Ir (1 at 2.49 and 2 at 2.53 Å) and 8 Ni at 2.50 to 2.64 Å [cuboctahedron]", "Ni3": "7 Ni at 2.45 to 2.64 Å, 2 Co at 2.46 Å and 3 Ir at 2.58 Å [cuboctahedron]", "Ni4": "9 Ni at 2.45 to 2.55 Å, 1 Ir at 2.49 Å and 2 Co at 2.52 Å [cuboctahedron]", "Ir": "10 Ni at 2.49 to 2.61 Å and 2 Ir at 2.59 Å [cuboctahedron]"}, "shortest_distances_of_other_pairs_Å": {"Co–Co": 3.56, "Co–Ir": 3.57}, "lowest_mixture_of_other_formulas": [{"formula": "CoNi8", "space_group": "I4/mmm", "share_of_atoms": 0.584, "formation_energy_eV_per_atom": -0.007, "structure_is_from": "Alexandria"}, {"formula": "NiIr", "space_group": "I4_1/amd", "share_of_atoms": 0.364, "formation_energy_eV_per_atom": -0.021, "structure_is_from": "Alexandria"}, {"formula": "CoNi", "space_group": "Pmma", "share_of_atoms": 0.052, "formation_energy_eV_per_atom": -0.024, "structure_is_from": "our own calculations"}], "energy_above_that_mixture_meV_per_atom": 27}, "structure": {"cell": {"a": 12.852, "b": 3.561, "c": 5.675, "beta": 105.82}, "sites": [["Co", "2a", 0, 0, 0], ["Ni", "4i", 0.0864, 0, 0.4469], ["Ni", "4i", 0.1793, 0, 0.915], ["Ni", "4i", 0.3696, 0, 0.8233], ["Ni", "4i", 0.455, 0, 0.2709], ["Ir", "4i", 0.2755, 0, 0.3594]], "relaxed_in": "r²SCAN", "before_relaxation": {"source": "a calculated one from the Alexandria database", "space_group": "C2/m", "cell": {"a": 12.946, "b": 3.605, "c": 5.72, "beta": 105.93}, "sites": [["Co", "2a", 0, 0, 0], ["Ni", "4i", 0.0869, 0, 0.4473], ["Ni", "4i", 0.1791, 0, 0.9136], ["Ni", "4i", 0.3682, 0, 0.8235], ["Ni", "4i", 0.4556, 0, 0.2699], ["Ir", "4i", 0.2753, 0, 0.3599]]}}, "run_times": {"relaxation_and_ground_state": ["The learned potential PET-OMat, first guess at the structure, which DFT may not use (11 atoms): 6 s on 4 vCPUs (Intel Xeon).", "r²SCAN single point, 2 runs (11 atoms): 20 s (240 k-points, light settings) and 32 s (80 k-points, spin-polarised) on 4 vCPUs (Intel Xeon).", "r²SCAN single point, 50 runs (spin-polarised): from 7 s (11 atoms, 240 k-points, light settings) to 2.2 min (22 atoms, 378 k-points) on 16 vCPUs, summing to 20 min.", "r²SCAN relaxation, 4 runs (spin-polarised): from 23 s (11 atoms, 336 k-points, 5 steps) to 73 s (22 atoms, 168 k-points, 6 steps) on 16 vCPUs, summing to 3.0 min.", "r²SCAN single point with band energies, 2 runs (11 atoms, 800 k-points, bands at 241 k-points, spin-polarised): 37 s each on 16 vCPUs (AMD EPYC).", "r²SCAN single point with density of states (11 atoms, 196 k-points, 1,568-point k-mesh for the density of states, spin-polarised): 28 s on 16 vCPUs (AMD EPYC).", "r²SCAN+SOC single point with density of states (11 atoms, 196 k-points, 1,568-point k-mesh for the density of states): 90 s on 16 vCPUs (AMD EPYC).", "Together these used 6.9 vCPU-hours."]}}